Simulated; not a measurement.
{"formula": "Ti5Sn3S", "space_group": "P6_3/mcm", "property": "Mössbauer parameters", "of": {"nucleus": "119Sn"}, "method": {"name": "r²SCAN", "program": "dft", "known_error": "In our tests its isomer shifts missed 27 measured ones by 0.12 mm/s on average, and its splittings were typically a quarter off, and too large for tin(II)."}, "notes": ["The parameters are for atoms at rest. Velocities are for the γ ray of 23.87 keV. The splitting has the sign of eQVzz, for the excited level's tabulated quadrupole moment Q of −132 mb (Stone, IAEA, INDC(NDS)-0833, 2021).", "The isomer shift is against CaSnO₃ or SnO₂, from the density at the nucleus by a straight line that is fitted to the measured shifts of 27 sites. How well it ranks similar crystals hasn't been tested.", "Spin–orbit coupling is left out, which can move the gradients at and beside Sn. In our tests it moved some heavy elements' by next to nothing, and Bi's in Bi₂Se₃ by over half.", "Where the asymmetry is near 1, the signs and Vzz's axis say little."], "structure": {"cell": {"a": 8.094, "c": 5.66}, "sites": [["Ti", "4d", "1/3", "2/3", 0], ["Ti", "6g", 0.2476, 0, 0.25], ["Sn", "6g", 0.5978, 0, 0.25], ["S", "2b", 0, 0, 0]], "relaxed_in": "r²SCAN", "starting_structure": "a guess, made by putting other elements into another crystal's structure, and relaxing or resizing it with learned potentials"}, "values": {"sites": {"Sn": {"isomer_shift_mm_per_s": 1.72, "quadrupole_splitting_mm_per_s": -1.31, "Vzz_1e21_V_per_m2": 14.0, "asymmetry": 0.89, "Vzz_axis": "along c"}}}, "ground_state": {"method": "r²SCAN", "program": "dft", "energy_above_hull_meV_per_atom": 0, "magnetic_order": "none"}, "notes_on_the_results": {"notes": ["By Löwdin's projections, Sn's valence shell holds 1.39 s and 3.24 p electrons, of which the p orbital along the axis of Vzz holds 0.99 electrons, and the two across it 1.13 each on average. These counts move charge from anions to cations, so they compare only between sites with like neighbours, and to about 0.03 electron. In our tests an imbalance of under 0.2 electron followed the gradient poorly. In a few test crystals an s electron was worth about +3.6 mm/s of shift, and a p electron −0.4."]}, "run_times": {"this_property": ["r²SCAN single point with electric field gradients (18 atoms, 704 k-points): 18 s on 16 vCPUs (AMD EPYC).", "r²SCAN single point with electric field gradients (18 atoms, 324 k-points): 37 s on 4 vCPUs (AMD EPYC).", "r²SCAN single point (18 atoms, 324 k-points): 51 s on 4 vCPUs (AMD EPYC).", "Together these used 11 vCPU-minutes."]}}